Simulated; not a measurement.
{"formula": "Ba2NdMoO6", "space_group": "P-1", "property": "surface energy and band edges", "of": {"face": "(0 1 0)", "terminations": ["Nd, with BaO2 at 1.18 Å beneath it as cut", "BaO2, with O at 0.48 Å beneath it as cut"]}, "method": {"name": "r²SCAN+U (U = 2.7 eV on Mo) on a slab", "program": "our DFT code"}, "notes": ["The cut breaks 12.6 Ba–O (2.81 to 2.83 Å) and 9.4 Nd–O (2.33 to 2.36 Å) bonds per nm², for the two new faces together.", "The slab's two sides differ, so its energy and stress are their means, and any pair of numbers is in the order of the terminations.", "With a U, the d or f electrons at a face may have several states, and no other was sought.", "The slab is bare and stoichiometric. A learned potential (PET-OMat) chose its cut.", "The remaining notes are on the crystal's structure and ground state.", "The crystal's structure is within 0.1 Å of space group C2/m.", "Nd is calculated as trivalent, with its 4f electrons held in the core, so their moment and levels are left out. Its PAW file is pslibrary's, regenerated with an added f projector that was set by agreement with VASP.", "The gap in r²SCAN+U may be too narrow, but a U on Mo or W can also open a gap in a crystal that is really a metal.", "r²SCAN+U can choose the wrong magnetic order, or give one to a crystal that really has none.", "A U can give moments to a compound with one d electron that really has none, as it does the metal SrVO₃, and VO₂, whose ions really pair."], "caution": "Some of these results are doubtful; see the notes after them.", "values": {"mean_surface_energy_J_per_m2": null, "ionisation_energy_eV": null, "electron_affinity_eV": null}, "structure": {"cell": {"a": 6.042, "b": 6.007, "c": 6.081, "alpha": 59.7, "beta": 59.82, "gamma": 88.65}, "sites": [["Ba", "2i", 0.2591, 0.7552, 0.4929], ["Nd", "1a", 0, 0, 0], ["Mo", "1e", 0.5, 0.5, 0], ["O", "2i", 0.2177, 0.6636, 0.055], ["O", "2i", 0.3013, 0.2394, 0.4643], ["O", "2i", 0.3039, 0.2341, -0.0021]], "relaxed_in": "r²SCAN+U (U = 2.7 eV on Mo)", "starting_structure": "a measured one from the Crystallography Open Database", "slab": {"atoms": 100, "thickness_A": 24.7, "surface_cell": {"a": 6.05, "b": 10.51, "gamma": 89.6}}}, "ground_state": {"method": "r²SCAN+U", "program": "our DFT code", "energy_above_hull_meV_per_atom": 4, "magnetic_order_without_4f_moments": "antiferromagnetic"}, "notes_on_the_results": {"notes": ["Those differ slightly, which adds to the error of any difference between the runs, and can by itself fail a check.", "As cut, the slab has an electric field inside, from a polar cut or from charge that passes between its sides, and it wasn't relaxed. Another termination of this face needn't have one. Such a field tilts a slab's levels, and makes its energy depend on its thickness. So its figures are unreliable, and none is given as a value."], "on_the_method": {"known_error": "None applies, since it gives no value."}}, "run_times": {"this_property": ["The learned potential PET-OMat, first guess at the structure, which DFT may not use (20 atoms): 7 s on 4 vCPUs (Intel Xeon).", "The learned potential PET-OMat, screening and relaxations of candidate slabs, 4 runs (at most 96 atoms): from 1.9 min (1 face) to 5.3 min (12 faces) on 16 vCPUs (AMD EPYC), summing to 12 min.", "Our DFT code, r²SCAN+U relaxation in a fixed cell, 8 runs (spin-polarised): from 78 s (20 atoms, 105 k-points, 6 steps) to 14 min (100 atoms, 12 k-points, cell with vacuum, 8 steps) on 16 vCPUs (AMD EPYC), summing to 46 min.", "Our DFT code, r²SCAN+U single point, 16 runs (spin-polarised): from 21 s (20 atoms, 105 k-points) to 24 min (100 atoms, 15 k-points, cell with vacuum) on 16 vCPUs (AMD EPYC), summing to 70 min.", "Our DFT code, r²SCAN+U single point, 2 runs (100 atoms, 54 k-points, spin-polarised, cell with vacuum): 25 to 41 min each on 32 vCPUs.", "Our DFT code, r²SCAN+U single point with band energies, 5 runs (spin-polarised): from 10 s (20 atoms, 24 k-points, bands at 1 k-point) to 8.3 min (100 atoms, 15 k-points, bands at 17 k-points, cell with vacuum) on 16 vCPUs (AMD EPYC), summing to 20 min.", "Our DFT code, HSE06 single point with band energies, 2 runs (20 atoms, 24 k-points, bands at 3 k-points, spin-polarised): 5.0 to 6.9 min each on 16 vCPUs (AMD EPYC).", "Our DFT code, PBEsol+U single point, 2 runs (20 atoms, 8 k-points, spin-polarised): 12 to 13 s each on 4 vCPUs (AMD EPYC).", "Our DFT code, PBEsol+U search for the lowest filling of the orbitals (20 atoms, 8 k-points, spin-polarised, light settings): 62 s on 4 vCPUs (AMD EPYC).", "Our DFT code, HSE06 single point (40 atoms, 6 k-points, spin-polarised, cell with vacuum): 55 min on 16 vCPUs (AMD EPYC).", "Our DFT code, r²SCAN+U relaxation in a fixed cell (60 atoms, 12 k-points, spin-polarised, cell with vacuum, 13 steps): 73 min on 16 vCPUs (AMD EPYC).", "Our DFT code, HSE06 single point, unfinished, 2 runs (60 atoms, 6 k-points, spin-polarised, cell with vacuum): 5.0 h each on 16 vCPUs (AMD EPYC).", "Together these used 272 vCPU-hours.", "These runs were for 5 cuts of its faces together."]}}